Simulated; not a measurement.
{"formula": "Ti5NbZn6", "space_group": "Immm", "property": "orbital make-up of the electronic states", "method": {"name": "r²SCAN, with Löwdin's projections of the states", "program": "our DFT code", "known_error": "In our tests on 61 crystals, our DFT code and VASP agreed within 0.05 eV on a centre and 1 point on a share nine times in ten, but another choice of orbitals often changes a share by 10 to 60% of itself, and typically moves a centre by 0.1 eV, or by 0.3 for an early metal's d and 0.7 for a metal's p."}, "notes": ["Our DFT code projects the states on free atoms' orbitals, made orthogonal by Löwdin's method, and our own script averages over energy, so counts and shares are approximate.", "A shell's centre is the mean energy of the middle 80% of its filled states, over all its element's atoms, and its marks are the means around their 10% and 90% points. Its count includes its share of the bonds, so a formally empty shell has one too.", "In our tests against measurement (in arXiv:1505.05245 and arXiv:2007.11150), r²SCAN put the d states of Zn and Cd 1.6 to 3.2 eV too high.", "Energies are from the Fermi level, and states are counted down to −17 eV. A shell may have gaps between its marks, so its centre is a mean and needn't be a level. Weight in a distant band can pull a mark far out, and the centre too.", "Densities of states are of both spins, and are converged to about 5%, except beside narrow peaks and in dips. Those at the Fermi level are averaged over about 0.1 eV, so beside a steep edge they take in its tail.", "The rest of the states lies in shells that aren't named, such as most elements' outer s, or in no orbital, as between the atoms. Most metals' empty p shells aren't projected on, so their neighbours' counts and shares take in part of that weight.", "The remaining notes are on the crystal's structure and ground state.", "r²SCAN can give a metal moments that are too large, or that the real one lacks, and can choose the wrong order."], "caution": "The crystal's structure or ground state is in some doubt; see the notes after the results.", "values": {"filled_shells": {"Ti 3d": {"electrons_per_atom": 3.2, "centre_eV": -1.45, "lower_mark_eV": -4.2, "upper_mark_eV": -0.3}, "Nb 4d": {"electrons_per_atom": 5.0, "centre_eV": -1.73, "lower_mark_eV": -4.9, "upper_mark_eV": -0.4}, "Zn 3d": {"electrons_per_atom": 9.9, "centre_eV": -7.22, "lower_mark_eV": -7.5, "upper_mark_eV": -6.9}}, "states_at_the_fermi_level_per_eV_per_atom": 0.52, "mean_states_per_eV_per_atom_in_ranges_from_the_fermi_level": {"−1.5 to 0 eV": 0.86, "−0.3 to 0 eV": 0.57, "0 to 0.3 eV": 0.52, "0 to 1.5 eV": 0.64}, "shares_at_the_fermi_level_percent": {"Ti 3d": 69, "Nb 4d": 14, "Zn 3d": 1, "the rest": 16}, "states_at_the_fermi_level_per_eV_per_atom_of_its_element": {"Ti 3d": 0.87, "Nb 4d": 0.86, "Zn 3d": 0.016}}, "structure": {"cell": {"a": 3.976, "b": 7.776, "c": 11.947}, "sites": [["Ti", "2a", 0, 0, 0], ["Ti", "4i", 0, 0, 0.3343], ["Ti", "4j", 0.5, 0, 0.1679], ["Nb", "2d", 0.5, 0, 0.5], ["Zn", "4h", 0, 0.2524, 0.5], ["Zn", "8l", 0, 0.2486, 0.1677]], "relaxed_in": "r²SCAN", "starting_structure": "a calculated one from the Alexandria database"}, "ground_state": {"method": "r²SCAN", "program": "our DFT code", "energy_above_hull_meV_per_atom": 14, "magnetic_order": "antiferromagnetic", "kind_of_order_is_decided_in_this_method": false}, "notes_on_the_results": {"notes": ["Within 1.5 eV of the Fermi level the density of states, per eV and atom and averaged over about 0.1 eV, is highest (1.10) at −1.05 eV. It stays above half of that from −2.08 to −0.03 eV, which reaches beyond those 1.5 eV. Within 1.5 eV of the Fermi level it is lowest (0.52) at +0.10 eV.", "The remaining notes are on the crystal's structure and ground state.", "The magnetic order is undecided, since the lowest states are too close to rank with confidence."]}, "run_times": {"this_property": ["Our DFT code, r²SCAN single point with density of states (24 atoms, 9×9×9 k-mesh, 17×17×17 k-mesh for the density of states, spin-polarised): 18 min on 16 vCPUs (AMD EPYC)."]}}